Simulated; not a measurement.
{"formula": "RuPt", "space_group": "P4/nmm", "property": "orbital make-up of the electronic states", "method": {"name": "r²SCAN, with Löwdin's projections of the states", "program": "our DFT code", "known_error": "In our tests on 61 crystals, our DFT code and VASP agreed within 0.05 eV on a centre and 1 point on a share nine times in ten, but another choice of orbitals often changes a share by 10 to 60% of itself, and typically moves a centre by 0.1 eV, or by 0.3 for an early metal's d and 0.7 for a metal's p."}, "notes": ["Our DFT code projects the states on free atoms' orbitals, made orthogonal by Löwdin's method, and our own script averages over energy, so counts and shares are approximate.", "A shell's centre is the mean energy of the middle 80% of its filled states, over all its element's atoms, and its marks are the means around their 10% and 90% points. Its count includes its share of the bonds, so a formally empty shell has one too.", "Energies are from the Fermi level, and states are counted down to −12 eV. A shell may have gaps between its marks, so its centre is a mean and needn't be a level. Weight in a distant band can pull a mark far out, and the centre too.", "Densities of states are of both spins, and are converged to about 5%, except beside narrow peaks and in dips. Those at the Fermi level are averaged over about 0.1 eV, so beside a steep edge they take in its tail.", "The rest of the states lies in shells that aren't named, such as most elements' outer s, or in no orbital, as between the atoms. Most metals' empty p shells aren't projected on, so their neighbours' counts and shares take in part of that weight.", "These states are calculated without spin–orbit coupling, which would split Pt 5d."], "values": {"filled_shells": {"Ru 4d": {"electrons_per_atom": 7.1, "centre_eV": -3.21, "lower_mark_eV": -5.9, "upper_mark_eV": -0.7}, "Pt 5d": {"electrons_per_atom": 8.9, "centre_eV": -3.68, "lower_mark_eV": -6.3, "upper_mark_eV": -1.0}}, "states_at_the_fermi_level_per_eV_per_atom": 0.84, "mean_states_per_eV_per_atom_in_ranges_from_the_fermi_level": {"−1.5 to 0 eV": 1.07, "−0.3 to 0 eV": 0.98, "0 to 0.3 eV": 0.76, "0 to 1.5 eV": 1.0}, "shares_at_the_fermi_level_percent": {"Ru 4d": 56, "Pt 5d": 36, "the rest": 8}, "states_at_the_fermi_level_per_eV_per_atom_of_its_element": {"Ru 4d": 0.94, "Pt 5d": 0.6}}, "structure": {"origin_choice": 2, "cell": {"a": 2.712, "c": 7.823}, "sites": [["Ru", "2c", 0.25, 0.25, 0.1116], ["Pt", "2c", 0.25, 0.25, 0.6347]], "relaxed_in": "r²SCAN", "starting_structure": "a calculated one from the Alexandria database"}, "ground_state": {"method": "r²SCAN", "program": "our DFT code", "energy_above_hull_meV_per_atom": 0, "magnetic_order": "none"}, "notes_on_the_results": {"notes": ["Within 1.5 eV of the Fermi level the density of states, per eV and atom and averaged over about 0.1 eV, is highest (1.28) at +0.75 eV. Within 1.5 eV of the Fermi level it is lowest (0.74) at +0.25 eV."]}, "run_times": {"this_property": ["Our DFT code, r²SCAN single point with density of states (4 atoms, 845 k-points, 5,184-point k-mesh for the density of states): 16 s on 4 vCPUs (AMD EPYC)."]}}